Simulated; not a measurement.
{"formula": "ZrPtAl2", "space_group": "Pnma", "property": "electric field gradients and quadrupole couplings", "method": {"name": "r²SCAN", "program": "dft", "known_error": "These runs use's own PAW data, which differ from the ground state's."}, "notes": ["The gradients are for atoms at rest. Vzz is the tensor's principal value of largest size. A coupling is the size of eQVzz/h, for the isotope's tabulated quadrupole moment Q (Stone, IAEA, INDC(NDS)-0833, 2021). A site's number counts its element's sites in the structure's order.", "Spin–orbit coupling is left out, which can move the gradients at and beside Pt. In our tests it moved some heavy elements' by next to nothing, and Bi's in Bi₂Se₃ by over half.", "We haven't compared a gradient at Pt with measurement, so the known error doesn't cover it."], "caution": "Some of these results are doubtful; see the notes after them.", "values": {"sites": {"Zr": {"Vzz_1e21_V_per_m2": -1.5, "asymmetry": 0.23, "isotope": "91Zr", "quadrupole_coupling_size_MHz": 6.37, "highest_NQR_line_MHz": 1.89}, "Pt": {"Vzz_1e21_V_per_m2": -7.03, "asymmetry": 0.97}, "Al1": {"Vzz_1e21_V_per_m2": -1.2, "asymmetry": 0.75, "isotope": "27Al", "quadrupole_coupling_size_MHz": 4.26, "highest_NQR_line_MHz": 1.17}, "Al2": {"Vzz_1e21_V_per_m2": 1.22, "asymmetry": 0.23, "isotope": "27Al", "quadrupole_coupling_size_MHz": 4.31, "highest_NQR_line_MHz": 1.28}}}, "structure": {"cell": {"a": 6.495, "b": 4.177, "c": 9.952}, "sites": [["Zr", "4c", 0.2436, 0.25, 0.1739], ["Pt", "4c", 0.433, 0.25, 0.9026], ["Al", "4c", 0.061, 0.25, 0.8363], ["Al", "4c", 0.2748, 0.25, 0.4633]], "relaxed_in": "r²SCAN", "starting_structure": "a calculated one from the Alexandria database"}, "ground_state": {"method": "r²SCAN", "program": "dft", "energy_above_hull_meV_per_atom": 79, "magnetic_order": "none"}, "notes_on_the_results": {"notes": ["By Löwdin's projections in the DFT code, Pt's d orbitals hold 8.98 electrons, and dxy + dx²−y² − (dxz + dyz)/2 − dz² is +0.02, with z along the axis of Vzz. These counts move charge from anions to cations, so they compare only between sites with like neighbours, and to about 0.03 electron. A positive imbalance makes Vzz more positive, but uneven p orbitals, which aren't counted, often outweigh it.", "The gradient at Pt is what is left of large parts that cancel.", "At Zr, Al1 and Al2, a coarser mesh of k-points may change the gradient by up to a quarter, or by 0.04 × 10²¹ V/m² where it is small.", "Where the asymmetry is near 1, Vzz's sign and axis say little.", "The remaining notes are on the crystal's structure and ground state.", "Another structure of this formula, one from OQMD in space group Cmcm, lies 50 meV per atom below the crystal."]}, "run_times": {"this_property": ["r²SCAN single point with electric field gradients (16 atoms, 720 k-points): 2.3 min on 4 vCPUs (Intel Xeon).", "r²SCAN single point with electric field gradients on a coarser k-mesh as a check (16 atoms, 324 k-points): 79 s on 4 vCPUs (Intel Xeon).", "r²SCAN single point (16 atoms, 324 k-points): 12 s on 16 vCPUs (Intel Xeon).", "Together these used 18 vCPU-minutes."]}}